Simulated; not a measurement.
{"formula": "Na3US4", "space_group": "Cmmm", "property": "relaxed structure and formation energy", "method": {"name": "r²SCAN", "program": "dft", "known_error": "On compounds of Pa to Cm in our tests, with or without rVV10, it missed over 50 measured formation enthalpies by 0.07 to 0.08 eV per atom and 147 volumes by 2.2% on average. Its competing phases and elements may have used any of our builds. Put on one zero, their energies agreed within 0.13 meV per atom in nine of ten, but about one magnetic run in fifty ended in another state."}, "notes": ["A learned potential took the relaxation's first steps, and DFT finished it. No distortion of lower symmetry was looked for, except any that an order of spins or orbitals brings, so the crystal may be unstable against one.", "The values with spin–orbit coupling rest on a further run, with no atom moved and the spins started along c. All the others leave it out. With Pa to Cm we haven't tested the coupling's effect on the formation energy against measurement, and it can differ much between functionals and between programs.", "The hull is built from a list of measured and predicted phases of these elements, in the same method. Most of those were relaxed by a learned potential and then loosely by DFT, which in a few left the potential's cell as it was.", "In our tests the cohesive energies of Th to Cm missed by up to 1 eV per atom.", "A label such as Na1 counts that element's sites, in the structure's order.", "The formation energy is relative to bcc Na, α-U and orthorhombic S₈.", "A partly filled 5f shell has several states in r²SCAN, and a calculation can end in one that is up to 0.1 eV per atom above the lowest, with another gap and another ranking of the magnetic orders.", "The moments on uranium are the spins alone, without the orbital moment, which opposes the spin and is usually as large or larger. The real moments on uranium, and their order, may be quite different, or they may vanish.", "Uranium has no stable isotope, so this crystal is radioactive.", "Its gap is called direct or indirect in the zone of the magnetic cell, which is twice as large as the crystal's primitive cell and folds its bands. r²SCAN puts the filled 5f levels of uranium too high and the empty ones too low, so the real gap may be much wider than r²SCAN's.", "With spin–orbit coupling a gap in r²SCAN is usually too narrow, so it needn't be nearer the real one than the gap without.", "r²SCAN can choose the wrong magnetic order, or give one to a crystal that really has none."], "values": {"formation_energy_eV_per_atom": -1.57, "energy_above_hull_meV_per_atom": 27, "cohesive_energy_eV_per_atom": 4.13, "band_gap_eV": 1.08, "gap_is_direct": true, "least_direct_gap_eV": 1.08, "density_g_per_cm3": 3.99, "volume_Å3_per_atom": 22.65, "magnetic_order": "antiferromagnetic", "kind_of_order_is_decided_in_this_method": true, "net_moment_μB_per_formula_unit": 0.0, "formation_energy_with_spin_orbit_eV_per_atom": -1.581, "band_gap_with_spin_orbit_eV": 0.81, "dimensions_of_bonding": 3, "is_polar": false, "nearest_neighbours_Å": {"U–S": 2.53, "Na–S": 2.8}, "neighbours": {"Na1": "6 S (4 at 2.99 and 2 at 3.05 Å) [NaS₆ octahedron, angles 85 to 95°]", "Na2": "6 S (2 at 2.80 and 4 at 2.86 Å) [NaS₆ octahedron, angles 82 to 98°]", "U": "6 S (2 at 2.53 and 4 at 2.71 Å) [US₆ octahedron, angles 84 to 96°]", "S1": "2 U at 2.71 Å and 4 Na (2 at 2.80 and 2 at 2.99 Å)", "S2": "1 U at 2.53 Å and 5 Na (4 at 2.86 and 1 at 3.05 Å)"}, "shortest_distances_of_other_pairs_Å": {"Na–Na": 3.99, "Na–U": 3.99}, "lowest_mixture_of_other_formulas": [{"formula": "Na4US5", "space_group": "I4/m", "share_of_atoms": 0.625, "formation_energy_eV_per_atom": -1.448, "structure_is_from": "OQMD"}, {"formula": "Na2US3", "space_group": "C2/m", "share_of_atoms": 0.375, "formation_energy_eV_per_atom": -1.719, "structure_is_from": "the Materials Project"}], "energy_above_that_mixture_meV_per_atom": -21}, "structure": {"cell": {"a": 8.026, "b": 11.157, "c": 4.047}, "sites": [["Na", "2a", 0, 0, 0], ["Na", "4f", 0.25, 0.25, 0.5], ["U", "2b", 0.5, 0, 0], ["S", "4h", 0.2749, 0, 0.5], ["S", "4i", 0, 0.2735, 0]], "relaxed_in": "r²SCAN", "before_relaxation": {"source": "a calculated one, made by putting other elements into a structure from the Materials Project or the Crystallography Open Database and relaxing it with the learned potential PET-OMat", "space_group": "Cmmm", "cell": {"a": 8.071, "b": 11.242, "c": 4.07}, "sites": [["Na", "2a", 0, 0, 0], ["Na", "4f", 0.25, 0.25, 0.5], ["U", "2b", 0.5, 0, 0], ["S", "4h", 0.2782, 0, 0.5], ["S", "4i", 0, 0.2749, 0]]}}, "notes_on_the_results": {"notes": ["Through its 6 S, Na1 shares edges with 10 Na and 2 U, and corners with 6 U. Through its 6 S, Na2 shares edges with 8 Na and 4 U, and corners with 6 Na (Na–S–Na 169 to 172°). Through its 6 S, U shares edges with 10 Na and 2 U, and corners with 6 Na.", "The crystal lies 27 meV per atom above another structure of this formula, one from Alexandria in space group P2/c. That structure has a formation energy of −1.597 eV per atom and 22.8 Å³ per atom, and is listed with 16 atoms in its primitive cell. On its own mesh of k-points, that structure's gap is 1.3 eV in r²SCAN (a full calculation may find another magnetic order, and a gap that differs by about 1 eV)."]}, "run_times": {"relaxation_and_ground_state": ["The learned potential PET-OMat, first guess at the structure, which DFT may not use (8 atoms): 6 s on 4 vCPUs (AMD EPYC).", "r²SCAN single point, 10 runs: from 8 s (8 atoms, 120 k-points, spin-polarised, light settings) to 24 s (16 atoms, 4×4×4 k-mesh, spin-polarised, light settings) on 4 vCPUs, summing to 2.4 min.", "r²SCAN single point, 3 runs (16 atoms, spin-polarised): from 9 s (64 k-points, light settings) to 13 s (128 k-points) on 16 vCPUs (AMD EPYC), summing to 33 s.", "r²SCAN relaxation (8 atoms, 120 k-points, spin-polarised, 5 steps): 25 s on 16 vCPUs (AMD EPYC).", "r²SCAN single point with band energies, 3 runs (16 atoms, 128 k-points, spin-polarised): from 13 s (bands at 10 k-points) to 19 s (bands at 54 k-points) on 16 vCPUs (AMD EPYC), summing to 47 s.", "r²SCAN single point with band energies (16 atoms, 16 k-points, bands at 11 k-points, spin-polarised): 11 s on 4 vCPUs (AMD EPYC).", "r²SCAN+SOC single point with band energies, 2 runs (16 atoms, 16 k-points): 16 s (bands at 11 k-points) and 20 s (with a search for the band edges over many further k-points) on 16 vCPUs (AMD EPYC).", "Together these used 48 vCPU-minutes."]}}